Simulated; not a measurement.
{"step": "Ir(EtCp)(cod)* → Ir(EtCp)* + cod*", "covered_by": "NH*, 6 in the cell, or 3.7 a nm²", "abbreviations": {"EtCp": "ethylcyclopentadienyl, C7H9", "cod": "1,5-cyclooctadiene, C8H12"}, "face": "Ir(111)", "about": "Part of a network of reactions for the thermal atomic layer deposition of Ir on itself. The slab was cut from the crystal at rev-vdW-DF2's lattice (a = 3.859 Å), and is 11.1 Å thick, with its lowest 67% of atoms held. In rev-vdW-DF2's tests of this slab with Cl, CO and an adatom, a finer k-mesh than the energies' moved an energy of adsorption by up to 0.02 eV (1.0%), a wider cell (where the site was the same) by 0.05 eV (2.3%), and more held layers by 0.06 eV (2.9%), where the percentages are of those energies' mean size.", "method": "Plane-wave PAW DFT in our DFT code. rev-vdW-DF2 made the structures and vibrations, from starts that learned potentials proposed, and r²SCAN+rVV10, optB88-vdW and RPBE are single points on those structures. optB88-vdW is close kin to rev-vdW-DF2, so their agreement shows little. RPBE has no dispersion, so it binds large fragments too weakly, to the slab and to each other. A star marks what is adsorbed. Energies are electronic, with no zero-point energy unless they say so. PET-MAD ran with D3 dispersion. The slab is Ir150, with its lowest 100 atoms held, in a cell of 1.61 nm² by 32.5 Å, with a dipole correction. Its k-mesh is 2×2 shifted for structures and 3×3 shifted for energies, which are extrapolated from a Gaussian smearing of 0.2 eV. Each energy had a search for lower electronic states. rev-vdW-DF2's also tested for a magnet, and the other methods have spin only where it found one. In a bond or a structure the slab's atoms are marked (s) and the layer's (l), and z is from the slab's highest atom under the layer alone. Atoms count as bonded within 1.22 times the sum of their covalent radii plus 0.1 Å, and hollows of different stacking aren't told apart. Wavenumbers are with the slab held still, so by the reduced mass the stretch of a bond to one of its atoms is too low, by up to about half where that atom is much the lighter. The layer is held still too, so the stretch of a heavy atom's bond to one of its light atoms can be several times too low. The layer's copies are spectators, and whatever the equation names is added to them. Every structure has that same count, which stay whole on the slab but are arranged anew, and its energy is taken against the layer alone, as its own search arranged it, which needn't be the lowest way. What is added can squeeze the spectators into the rest of a small cell, which can cost more than on a wide face at this coverage. Only a metal atom that is added, bare or in a complex, may bond to spectators, and not if one of its ligands is their like. Any other bond to one counts as another species, and so as another step. Whether such a layer would form, or last at a process's temperature, isn't tested here. Each reactant and product is at its lowest found, in a cell of its own with the whole layer. But Ir(EtCp)(cod)* was sought by landing the free molecule, so a lower form may lie behind a barrier. A path may pass through such a form, and the values still count from the given one.", "the_layer_alone_in_rev-vdW-DF2": {"copies_by_their_bonds": {"N to 3 Ir": 6}}, "search": "The learned potential PET-MAD began 64 scans, tried tops in 192 further arrangements of the spectators, and refined the lowest. DFT tried 3 of its lowest paths, and a lower one may exist. Moves between sites, of the spectators too, are taken to be faster than the step.", "known_errors": ["Against 15 barriers of small molecules on Ru, Rh, Ir and NiAl, derived from measurements (three are those of functionals that match molecular beams, one of them RPBE), the mean absolute error was 0.41 eV (46% of the mean size) in rev-vdW-DF2, 0.50 (55%) in r²SCAN+rVV10, 0.35 (39%) in optB88-vdW and 0.16 (18%) in RPBE. On average rev-vdW-DF2 put the 7 from the gas 0.56 eV (77%) too low, the 5 splittings on the surface 0.29 eV (31%) too low and the 3 recombinations 0.28 eV (22%) too high. In rev-vdW-DF2, 29 differences between them of over 0.2 eV (0.87 on average) were 58% off, and 86% had the right sign. So rev-vdW-DF2 missed our pass mark (0.2 eV and 25%, with differences under 50% off and 85% right in sign). RPBE met it. Trends between faces are barely tested. No measured case had a halogen, a precursor or a large ligand, or was on Mo or a silicide.", "In all 26 whole reactions that were checked against tabulated enthalpies (of metal halides, carbonyls and RuO₄), all four methods put the way from the gaseous precursor to the film too far uphill, by a mean 1.6 to 1.9 eV a molecule (47% to 57% of the mean size). Their spread doesn't show this error, and how it's shared among the steps is unknown.", "That check is of clean faces. Among spectators only two values were checked, water's binding among O on Ru and CO's barrier to burning among O on Rh (with 0.44 of a layer, against the measured 0.5), and the mean absolute error was 0.18 eV (20% of the mean size) in rev-vdW-DF2, 0.33 (37%) in r²SCAN+rVV10, 0.18 (21%) in optB88-vdW and 0.27 (30%) in RPBE. These are too few for a pass.", "A lower arrangement may exist. A fragment that is no step's reactant has seldom had such a start.", "Of 161 random states and tops on covered faces, a search twice as long from another seed found one lower by over 0.1 eV for 29 (18%), by 1.12 eV at most, and only a higher one for 25. It found one for 1 of the 2 that had none.", "In 14 random cases with no spin in the narrower cells, VASP's r²SCAN+rVV10 gave the saddles' heights over their two ends within 0.008 eV of this program's on average (1.0% of their mean size), and 0.04 eV at worst."], "outcome": "On the lowest proposed path DFT couldn't converge this step's saddle, so the barrier is only an estimate, which may be too high or too low. The top is no stationary point: DFT relaxed it with its reacting coordinates held where PET-MAD's path was highest, and with springs on any other bond within the adsorbate that was about to part. Its distances from the slab were held too, as a first relaxation slid away from that point or was otherwise unsound. ", "top_above_the_reactants_eV": {"clean": {"r²SCAN+rVV10": 1.6, "optB88-vdW": 1.7, "RPBE": 2.43}}, "top_above_the_free_molecule_eV": {"clean": {"r²SCAN+rVV10": -0.06, "optB88-vdW": 0.24, "RPBE": 2.68}}, "in_rev-vdW-DF2": {"apart": {"Ir(EtCp)(cod)*": "it lies clear of the slab"}, "at_the_top": {"bonds_to_the_slab_Å": {"C18–Ir(s)": [2.18], "C20–Ir(s)": [2.21]}, "own_bonds_Å": {"C2–C6": 1.53, "Ir1–C9": 2.22, "C6–C9": 1.5, "Ir1–C10": 2.18, "C9–C10": 1.44, "Ir1–C12": 2.17, "C10–C12": 1.44, "Ir1–C14": 2.19, "C12–C14": 1.44, "Ir1–C16": 2.19, "C9–C16": 1.44, "C14–C16": 1.44, "Ir1–C18": 2.34, "Ir1–H19": 1.83, "C18–H19": 1.21, "Ir1–C20": 2.25, "C18–C20": 1.5, "Ir1–H21": 1.84, "C20–H21": 1.21, "C20–C22": 1.53, "C22–C25": 1.55, "C25–C28": 1.48, "C28–C30": 1.34, "C30–C32": 1.5, "C18–C35": 1.53, "C32–C35": 1.53}, "bader_charge_e": 0.17, "bader_charges_e": {"Ir1": 0.43, "C2": 0.03, "C6": 0.06, "C9": -0.06, "C10": -0.08, "C12": -0.1, "C14": -0.08, "C16": -0.1, "C18": -0.17, "C20": -0.24, "C22": 0.05, "C25": 0.05, "C28": -0.03, "C30": -0.04, "C32": 0.04, "C35": 0.05}, "work_function_eV": {"the_layer_alone": 4.24, "with_it": 3.4}, "to_the_nearest_spectators_Å": ["H5–H(l) 2.44", "H36–N(l) 2.77", "H21–N(l) 2.89"]}}, "notes": ["Ir(EtCp)(cod)* is bound differently on the clean face (C to 1 Ir), so the two faces' values are of unlike states.", "On the clean face, the reactants are still whole on both sides of the saddle, so it only changes how they're bound. ", "In RPBE the reactant lies above the free molecule at this structure, so barriers and rates from that state mean little there."], "run_times": ["a search for a fragment's layers with the learned potential PET-MAD (200 atoms): 5,851 s on 16 vCPUs (AMD EPYC).", "anneals by molecular dynamics, and relaxations with a learned potential, and not DFT (162 atoms): 202 s on one shared H100.", "relaxations with a learned potential, and not DFT (162 atoms): 1 s on one shared H100.", "rev-vdW-DF2 relaxation of a slab in our DFT code, 5 runs (162 atoms): 219 to 353 s each on 16 vCPUs (AMD EPYC, Intel Xeon).", "a run of our DFT code that needed more memory, 3 runs (162 to 199 atoms): 276 to 349 s each on 16 vCPUs (AMD EPYC).", "rev-vdW-DF2 single point on a slab in our DFT code, with a search for lower electronic states, 3 runs (162 to 199 atoms): 862 to 1,269 s each on 32 vCPUs (AMD EPYC).", "a search for a fragment's poses with the learned potential PET-MAD (187 atoms): 888 s on 16 vCPUs (AMD EPYC).", "a search for a step's saddles with the learned potential PET-MAD, 2 runs (187 to 199 atoms): 7,473 to 11,004 s each on 16 vCPUs (AMD EPYC).", "a search for a fragment's poses among spectators with the learned potential PET-MAD (199 atoms): 1,334 s on 16 vCPUs (Intel Xeon).", "rev-vdW-DF2 search for a saddle and its ends in our DFT code, with the learned potential PET-MAD choosing the steps (199 atoms): 38,727 s on 16 vCPUs (Intel Xeon).", "r²SCAN+rVV10 single point on a slab in our DFT code, with a search for lower electronic states, 2 runs (162 to 199 atoms): 739 to 1,064 s each on 16 vCPUs (AMD EPYC).", "optB88-vdW single point on a slab in our DFT code, with a search for lower electronic states, 2 runs (162 to 199 atoms): 295 to 401 s each on 16 vCPUs (AMD EPYC).", "RPBE single point on a slab in our DFT code, with a search for lower electronic states, 2 runs (162 to 199 atoms): 247 to 433 s each on 16 vCPUs (AMD EPYC, Intel Xeon).", "rev-vdW-DF2 single point on a slab in our DFT code, with a search for lower electronic states (162 atoms): 137 s on 16 vCPUs (AMD EPYC).", "rev-vdW-DF2 relaxation of a held top in our DFT code, with the learned potential PET-MAD choosing the steps (199 atoms): 482 s on 16 vCPUs (AMD EPYC).", "rev-vdW-DF2 force constants of an adsorbate by finite differences in our DFT code, 7 runs (199 atoms): 2,215 to 3,759 s each on 16 vCPUs (AMD EPYC, Intel Xeon)."]}